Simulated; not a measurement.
{"formula": "Na2YScTe4", "space_group": "P2/m", "property": "Bader charges", "method": {"name": "r²SCAN+rVV10, with Bader's analysis of the density", "program": "our DFT code", "known_error": "In our tests on over 100 crystals, our DFT code's and VASP's mean charges of an element differed by 0.01 e in the median, and by about 0.3 e at most, in perchlorates, where our DFT code's match a calculation with all the electrons."}, "notes": ["A Bader charge is not an oxidation state: in a salt it's usually smaller, and in an alloy it also counts how the atoms share the space.", "Our own script averages the atoms' charges, and gives any maximum of the density on a bond between two like atoms of a non-metal or metalloid to those atoms.", "The values leave out spin–orbit coupling.", "The remaining notes are on the crystal's structure and ground state.", "Without spin–orbit coupling, a narrow gap in r²SCAN+rVV10 of a compound of Sb, Te, Hg or Tl can be too wide as well as too narrow.", "With spin–orbit coupling a gap in r²SCAN+rVV10 is usually too narrow, so it needn't be nearer the real one than the gap without."], "values": {"mean_charges_e": {"Na": 0.85, "Y": 1.87, "Sc": 1.73, "Te": -1.32}, "mean_basin_volumes_Å3": {"Na": 10.0, "Y": 16.1, "Sc": 12.1, "Te": 47.6}}, "structure": {"cell": {"a": 7.464, "b": 4.309, "c": 7.822, "beta": 108.53}, "sites": [["Na", "1a", 0, 0, 0], ["Na", "1e", 0.5, 0.5, 0], ["Y", "1f", 0, 0.5, 0.5], ["Sc", "1g", 0.5, 0, 0.5], ["Te", "2m", 0.2542, 0, 0.7324], ["Te", "2n", 0.2679, 0.5, 0.2739]], "relaxed_in": "r²SCAN+rVV10", "starting_structure": "a calculated one from the Alexandria database"}, "ground_state": {"method": "r²SCAN+rVV10", "program": "our DFT code", "energy_above_hull_meV_per_atom": 8, "magnetic_order": "none"}, "run_times": {"this_property": ["Our DFT code, r²SCAN+rVV10 single point with Bader charges (8 atoms, 168 k-points): 34 s on 4 vCPUs (Intel Xeon)."]}}